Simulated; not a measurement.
{"formula": "NaTiS2", "space_group": "R-3m", "property": "Bader charges", "method": {"name": "r²SCAN, with Bader's analysis of the density", "program": "our DFT code", "known_error": "In our tests on over 100 crystals, our DFT code's and VASP's mean charges of an element differed by 0.01 e in the median, and by about 0.3 e at most, in perchlorates, where our DFT code's match a calculation with all the electrons."}, "notes": ["A Bader charge is not an oxidation state: in a salt it's usually smaller, and in an alloy it also counts how the atoms share the space.", "Our own script averages the atoms' charges, and gives any maximum of the density on a bond between two like atoms of a non-metal or metalloid to those atoms.", "Electrons between the atoms, as in an electride, count as an atom's unless the density has a maximum there.", "The remaining notes are on the crystal's structure and ground state.", "Without a U, r²SCAN can turn an insulating sulfide or selenide with moments into a metal, as r²SCAN did GaV₄S₈ in our tests, though most such metals had no gap in HSE06 either.", "r²SCAN can give a metal moments that are too large, or that the real one lacks, and can choose the wrong order."], "caution": "The crystal's structure or ground state is in some doubt; see the notes after the results.", "structure": {"cell": {"a": 3.587, "c": 19.765}, "sites": [["Na", "3a", 0, 0, 0], ["Ti", "3b", 0, 0, 0.5], ["S", "6c", 0, 0, 0.2374]], "relaxed_in": "r²SCAN", "starting_structure": "a calculated one from the Materials Project"}, "values": {"mean_charges_e": {"Na": 0.86, "Ti": 1.74, "S": -1.3}, "mean_basin_volumes_Å3": {"Na": 8.7, "Ti": 9.7, "S": 27.5}}, "ground_state": {"method": "r²SCAN", "program": "our DFT code", "energy_above_hull_meV_per_atom": 0, "magnetic_order": "antiferromagnetic", "kind_of_order_is_decided_in_this_method": false}, "notes_on_the_results": {"notes": ["The remaining notes are on the crystal's structure and ground state.", "The magnetic order is undecided, since the lowest states are too close to rank with confidence.", "The Ti ions lie on a symmetry axis and, by a rough count from the net moment, may have their d level partly filled, and no run started from a Jahn–Teller distortion that alternates from ion to ion. So r²SCAN could have missed a gap that needs such a distortion, or an order of the orbitals or charges."]}, "run_times": {"this_property": ["Our DFT code, r²SCAN single point with Bader charges (8 atoms, 1,600 k-points, spin-polarised): 32 s on 16 vCPUs (AMD EPYC)."]}}